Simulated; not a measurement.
{"formula": "HoMoB4", "space_group": "Pbam", "property": "self-trapping of a carrier as a small polaron", "of": {"carrier": "hole"}, "method": {"name": "r²SCAN supercell at one k-point, searched from several distortions in PBEsol, with the carrier's self-interaction avoided by taking its energy from an orbital of the distorted, neutral cell and its forces from a run with a twentieth of it, and corrected for the cell's size", "program": "VASP 6.6.1, with our DFT code for the permittivities, and pydefect 0.10.1 for the correction", "known_error": "In 34 cases in oxides and halides, of which only three were free holes, it agreed with measurement on whether a carrier traps itself."}, "notes": ["The remaining notes are on the crystal's structure and ground state.", "Ho is calculated as trivalent, with its 4f electrons held in the core, so their moment and levels are left out. Its PAW file is pslibrary's, regenerated with an added f projector that was set by agreement with VASP.", "In an intermetallic compound, boride, carbide or silicide of a transition metal, the gap in r²SCAN can be too wide as well as too narrow."], "structure": {"cell": {"a": 6.003, "b": 11.597, "c": 3.609}, "sites": [["Ho", "4g", 0.1274, 0.1494, 0], ["Mo", "4g", 0.129, 0.4168, 0], ["B", "4h", 0.0238, 0.6937, 0.5], ["B", "4h", 0.1142, 0.5476, 0.5], ["B", "4h", 0.1333, 0.9682, 0.5], ["B", "4h", 0.2132, 0.8139, 0.5]], "relaxed_in": "r²SCAN", "starting_structure": "a calculated one from the Materials Project"}, "values": {"trapping_energy_eV": 0.0}, "ground_state": {"method": "r²SCAN", "program": "our DFT code", "energy_above_hull_meV_per_atom": 0, "magnetic_order_without_4f_moments": "none"}, "notes_on_the_results": {"notes": ["The supercell has 96 atoms, and its images lie 9.4 Å apart. In that cell, at one mean-value k-point, away from Γ, VASP relaxed four starting distortions with PBEsol, and then with r²SCAN the lowest that stayed localised and the likeliest that didn't. In r²SCAN, at that k-point, the undistorted cell's highest filled orbital is 76% on Mo, 14% on B and 10% on Ho, counting only what lies within spheres about the atoms. The hole's level is the energy of the highest filled orbital of the distorted, neutral cell.", "A localised hole is only metastable, and costs 0.36 eV more than a free one at the valence-band top. So the trapping energy is given as 0. Its level lies 0.29 eV below that edge, and the distortion costs 0.07 eV.", "16% of its orbital is on one Mo, with 47% in all on three more Mo, up to 4.4 Å away. The first Mo's 10 bonds to B, of 2.35 to 2.39 Å, change by between −0.01 and +0.01 Å, and its bond to Mo, of 2.49 Å, lengthens by 0.01 Å.", "These energies already include pydefect's correction for the cell's small size, mostly for the ions' polarisation beyond it. It lowers the hole's energy by 0.01 eV and deepens its level by 0.03 eV, but those parts depend on the supercell, and only the totals belong to the crystal. The correction uses a high-frequency permittivity of 24 to 27 by axis, and a static permittivity of 29 to 35 by axis, from our DFT code's perturbation theory with r²SCAN. That functional gives this crystal a direct gap of only 0.46 eV, so the permittivity is a rough one, from a coarse k-mesh that avoids the points of high symmetry.", "A starting distortion around a single atom was calculated for Mo and B, and for no other element. The 4f shell of Ho is frozen, so the hole can't go into it here. If it does in the real crystal, it is trapped more deeply."]}, "run_times": {"this_property": ["Our DFT code, r²SCAN single point (24 atoms, 32 k-points): 18 s on 4 vCPUs (Intel Xeon).", "Our DFT code, r²SCAN DFPT permittivity and Born charges with their ground state (24 atoms, 30 k-points): 70 s on 16 vCPUs (AMD EPYC).", "Our DFT code, r²SCAN DFPT Γ-point phonons with their ground state (24 atoms, 30 k-points): 23 min on 16 vCPUs (Intel Xeon).", "pydefect, finite-size charge corrections, 2 runs: 2 to 3 s each on 4 vCPUs (AMD EPYC)."]}}